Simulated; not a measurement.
{"formula": "PdPt5Zn2", "space_group": "Pbam", "property": "electric field gradients and quadrupole couplings", "method": {"name": "r²SCAN", "program": "our DFT code", "known_error": "These runs use's own PAW data, which differ from the ground state's."}, "notes": ["The gradients are for atoms at rest. Vzz is the tensor's principal value of largest size. A coupling is the size of eQVzz/h, for the isotope's tabulated quadrupole moment Q (Stone, IAEA, INDC(NDS)-0833, 2021). A site's number counts its element's sites in the structure's order.", "Spin–orbit coupling is left out, which can move the gradients at and beside Pt. In our tests it moved some heavy elements' by next to nothing, and Bi's in Bi₂Se₃ by over half."], "caution": "Some of these results are doubtful; see the notes after them.", "values": {"sites": {"Pd": {"Vzz_1e21_V_per_m2": -2.54, "asymmetry": 0.3, "isotope": "105Pd", "quadrupole_coupling_size_MHz": 40.5, "highest_NQR_line_MHz": 11.9}, "Pt1": {"Vzz_1e21_V_per_m2": -7.75, "asymmetry": 0.41, "Vzz_axis": "at 45° to its shortest bond (to Pt)"}, "Pt2": {"Vzz_1e21_V_per_m2": -8.02, "asymmetry": 0.16, "Vzz_axis": "at 47° to its shortest bond (to Pt)"}, "Pt3": {"Vzz_1e21_V_per_m2": -8.98, "asymmetry": 0.26, "Vzz_axis": "along c"}, "Zn": {"Vzz_1e21_V_per_m2": 0.33, "asymmetry": 0.47, "isotope": "67Zn", "quadrupole_coupling_size_MHz": 0.982, "highest_NQR_line_MHz": 0.283}}}, "structure": {"cell": {"a": 5.497, "b": 10.985, "c": 3.905}, "sites": [["Pd", "2a", 0, 0, 0], ["Pt", "2c", 0, 0.5, 0], ["Pt", "4g", 0.0079, 0.2514, 0], ["Pt", "4h", 0.2474, 0.626, 0.5], ["Zn", "4h", 0.2446, 0.8767, 0.5]], "relaxed_in": "r²SCAN", "starting_structure": "a calculated one from the Alexandria database"}, "ground_state": {"method": "r²SCAN", "program": "our DFT code", "energy_above_hull_meV_per_atom": 12, "magnetic_order": "none"}, "notes_on_the_results": {"notes": ["By Löwdin's projections in our DFT code, Pt1's d orbitals hold 9.07 electrons, and dxy + dx²−y² − (dxz + dyz)/2 − dz² is +0.10, with z along the axis of Vzz; Pt2's d orbitals hold 9.06 electrons, and dxy + dx²−y² − (dxz + dyz)/2 − dz² is +0.11, with z along the axis of Vzz; Pt3's d orbitals hold 9.08 electrons, and dxy + dx²−y² − (dxz + dyz)/2 − dz² is +0.10, with z along the axis of Vzz. These counts move charge from anions to cations, so they compare only between sites with like neighbours, and to about 0.03 electron. A positive imbalance makes Vzz more positive, but uneven p orbitals, which aren't counted, often outweigh it.", "The gradient at Pd, Pt1, Pt2 and Pt3 is what is left of large parts that cancel. In our repeats of gradients over 0.3 × 10²¹ V/m² that passed our other checks, our DFT code's and VASP's sizes differed by over a quarter at 3 of 36 sites of Pd.", "At Pd and Zn, a coarser mesh of k-points may change the gradient by up to a quarter, or by 0.04 × 10²¹ V/m² where it is small.", "We haven't compared a gradient at Pt1, Pt2 and Pt3 with measurement, so the known error doesn't cover it."]}, "run_times": {"this_property": ["Our DFT code, r²SCAN single point with electric field gradients (16 atoms, 800 k-points): 3.4 min on 4 vCPUs (Intel Xeon).", "Our DFT code, r²SCAN single point with electric field gradients on a coarser k-mesh as a check (16 atoms, 378 k-points): 86 s on 4 vCPUs (Intel Xeon).", "Our DFT code, r²SCAN single point (16 atoms, 378 k-points): 17 s on 16 vCPUs (AMD EPYC).", "Together these used 24 vCPU-minutes."]}}